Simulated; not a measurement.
{"formula": "AlPSe2S2", "space_group": "P222", "property": "phonon spectrum", "method": {"name": "harmonic phonons by finite displacements in r²SCAN+rVV10", "program": "Our DFT code for the forces and phonopy 4.13 for the dynamical matrices, with our own scripts for the force constants, their interpolation and the sums", "known_error": "In our tests of r²SCAN, 11 of 136 crystals with a measured structure had an imaginary mode, and in 7 crystals whose lowest mode was at 20i to 73i cm⁻¹, VASP's lay within 9 cm⁻¹ of it. Those tests had phonopy's usual interpolation, and not this one, which hasn't been tested against measurement. It's least sure for the softest sound waves, which it can make too stiff or too soft, above all in layers, chains or molecules."}, "notes": ["The force constants are from frozen waves at 8 distinct wavevectors, on a superlattice that is at least 11 Å across.", "The LO–TO splitting is from Born charges and ε∞ found by perturbation theory in our DFT code with r²SCAN.", "The optical frequencies at Γ are without the shift of the longitudinal modes.", "The zone's boundary is listed only where a wave doubles the cell.", "A negative frequency is an imaginary one.", "Wavevectors q are in the reciprocal axes of the conventional cell.", "The remaining notes are on the crystal's structure and ground state.", "The gap in r²SCAN+rVV10 is typically 20 to 30% too narrow, by our tests."], "caution": "Some of these results are doubtful; see the notes after them.", "structure": {"cell": {"a": 5.672, "b": 5.939, "c": 9.637}, "sites": [["Al", "1a", 0, 0, 0], ["Al", "1f", 0.5, 0, 0.5], ["P", "1b", 0.5, 0, 0], ["P", "1h", 0.5, 0.5, 0.5], ["Se", "4u", 0.275, 0.2716, 0.3749], ["S", "4u", 0.2748, 0.1989, 0.8847]], "relaxed_in": "r²SCAN+rVV10", "starting_structure": "a calculated one, made by putting other elements into a structure from the Materials Project or the Crystallography Open Database and relaxing it with the learned potential PET-OMat"}, "values": {"has_imaginary_modes": true, "most_imaginary_frequency_cm-1": -15, "most_imaginary_at": "q = (0, 1/2, 0)", "highest_frequency_cm-1": 591, "optical_frequencies_at_gamma_cm-1": [25, 39, 49, 60, 71, 86, 89, 92, 122, 123, 139, 143, 144, 199, 201, 210, 214, 241, 308, 318, 340, 352, 363, 391, 401, 424, 441, 447, 454, 489, 563, 573, 590], "highest_longitudinal_frequency_at_gamma_cm-1": 591, "frequencies_at_zone_boundary_cm-1": {"q = (0, 1/2, 0)": [-15, 25, 34, 36, 53, 59, 60, 73, 75, 85, 121, 128, 134, 135, 136, 144, 146, 211, 214, 224, 235, 316, 323, 339, 352, 391, 401, 423, 442, 444, 445, 449, 470, 564, 583, 587], "q = (1/2, 0, 0)": [-6, 31, 31, 35, 40, 71, 79, 81, 87, 93, 96, 109, 124, 130, 135, 198, 201, 206, 224, 228, 228, 240, 307, 318, 363, 388, 397, 406, 413, 443, 460, 484, 544, 566, 568, 579], "q = (0, 0, 1/2)": [10, 24, 28, 28, 32, 38, 47, 82, 86, 87, 93, 119, 126, 140, 144, 144, 199, 201, 210, 213, 241, 308, 318, 340, 352, 363, 391, 401, 424, 447, 449, 452, 489, 572, 573, 590], "q = (0, 1/2, 1/2)": [16, 30, 37, 40, 46, 54, 59, 61, 77, 98, 122, 128, 129, 134, 135, 142, 148, 210, 213, 224, 235, 316, 323, 340, 352, 391, 401, 423, 443, 443, 449, 450, 464, 565, 581, 587], "q = (1/2, 0, 1/2)": [17, 32, 35, 35, 41, 62, 73, 88, 88, 89, 102, 108, 126, 126, 137, 198, 201, 205, 224, 227, 228, 240, 307, 318, 363, 389, 397, 406, 412, 444, 460, 484, 541, 567, 568, 579], "q = (1/2, 1/2, 0)": [39, 55, 56, 56, 57, 57, 62, 80, 83, 99, 112, 120, 130, 132, 133, 136, 206, 223, 224, 226, 228, 234, 317, 323, 388, 397, 406, 411, 432, 454, 454, 457, 534, 569, 575, 576], "q = (1/2, 1/2, 1/2)": [42, 49, 53, 55, 57, 63, 65, 74, 91, 100, 108, 122, 128, 131, 132, 137, 206, 223, 224, 225, 228, 234, 317, 323, 388, 397, 406, 411, 432, 454, 455, 457, 534, 570, 574, 575]}, "dispersion_cm-1": {"(ζ, 0, 0)": {"ζ = 0": [0, 0, 0, 25, 39, 49, 60, 71, 86, 89, 92, 122, 123, 139, 143, 145, 199, 201, 210, 214, 241, 307, 318, 341, 352, 363, 391, 401, 424, 441, 450, 489, 509, 563, 573, 591], "ζ = 1/4*": [14, 23, 30, 37, 45, 61, 71, 84, 87, 87, 115, 119, 125, 129, 132, 137, 199, 201, 218, 222, 240, 292, 307, 318, 363, 378, 394, 403, 418, 442, 456, 486, 525, 564, 571, 587], "ζ = 1/2": [-6, 31, 31, 35, 40, 71, 79, 81, 87, 93, 96, 109, 124, 130, 135, 198, 201, 206, 224, 228, 228, 240, 307, 318, 363, 388, 397, 406, 413, 443, 460, 484, 544, 566, 568, 579]}, "(0, ζ, 0)": {"ζ = 0": [0, 0, 0, 25, 39, 49, 60, 71, 86, 89, 92, 122, 123, 139, 144, 145, 199, 201, 210, 214, 241, 307, 317, 340, 352, 391, 401, 416, 424, 441, 447, 454, 490, 563, 578, 590], "ζ = 1/4*": [12, 15, 27, 33, 51, 65, 68, 71, 72, 81, 90, 126, 130, 137, 144, 145, 172, 210, 213, 217, 238, 311, 320, 340, 352, 391, 401, 423, 428, 441, 448, 451, 482, 564, 581, 588], "ζ = 1/2": [-15, 25, 34, 36, 53, 59, 60, 73, 75, 85, 121, 128, 134, 135, 136, 144, 146, 211, 214, 224, 235, 316, 323, 339, 352, 391, 401, 423, 442, 444, 445, 449, 470, 564, 583, 587]}, "(0, 0, ζ)": {"ζ = 0": [0, 0, 0, 25, 39, 50, 60, 71, 86, 89, 92, 122, 124, 139, 143, 146, 199, 201, 210, 214, 241, 308, 317, 340, 352, 363, 391, 401, 424, 447, 447, 454, 489, 573, 573, 590], "ζ = 1/4*": [9, 15, 17, 26, 36, 45, 53, 77, 86, 88, 93, 120, 125, 139, 144, 145, 199, 201, 210, 214, 241, 308, 318, 340, 352, 363, 391, 401, 424, 447, 448, 453, 489, 573, 573, 590], "ζ = 1/2": [10, 24, 28, 28, 32, 38, 47, 82, 86, 87, 93, 119, 126, 140, 144, 144, 199, 201, 210, 213, 241, 308, 318, 340, 352, 363, 391, 401, 424, 447, 449, 452, 489, 572, 573, 590]}}, "density_of_states": {"bin_width_cm-1": 40, "percent_of_modes": [8, 15, 9, 13, 2, 11, 1, 5, 2, 6, 7, 8, 2, 1, 8], "percent_imaginary": "<0.1"}, "mean_frequency_cm-1": null, "zero_point_energy_meV_per_atom": null, "vibrational_entropy_J_per_K_mol_atoms": null, "isochoric_heat_capacity_J_per_K_mol_atoms": null}, "ground_state": {"method": "r²SCAN+rVV10", "program": "our DFT code", "energy_above_hull_meV_per_atom": 35, "magnetic_order": "none"}, "notes_on_the_results": {"notes": ["For the interpolation, each force constant, apart from the dipoles' part, which is summed by Ewald's method, is shared among its pair's periodic images, with weights that fall as the seventh power of their distance, and the shares are then adjusted to meet Born and Huang's conditions of rotational invariance and zero stress. That leaves the modes at the superlattice's own wavevectors as they were calculated.", "There are imaginary modes at 2 of the 8 wavevectors that were calculated. The lowest calculated mode is 15i cm⁻¹ at q = (0, 1/2, 0). It has 67% of its kinetic energy on S, 14% on Se and 10% on P. S moves furthest. So the crystal would probably distort at 0 K, unless zero-point motion prevents it. Heat can make such a structure stable, which harmonic phonons can't show.", "The sums over the modes don't count as values, since they need every mode to be real. With every imaginary mode taken as a real one of the same size, the sums over the zone give a mean frequency of 248 cm⁻¹, a zero-point energy of 46.1 meV per atom, and at 298 K an entropy of 30.9 and a heat capacity of 21.4 J/(K·mol of atoms). The lowest gap in the spectrum runs from 341 to 352 cm⁻¹.", "The dispersion's lines are in the reciprocal axes of the conventional cell, and run from Γ up to the wave that doubles the primitive cell. A point with * is interpolated, which is least sure for the lowest branches, and can make a real mode imaginary, or an imaginary one real. At ζ = 0 the longitudinal modes have their shift for that direction.", "The remaining notes are on the crystal's structure and ground state.", "The crystal's relaxation moved far from the starting structure."]}, "run_times": {"this_property": ["Our DFT code, r²SCAN+rVV10 single point (12 atoms, 96 k-points): 32 s on 4 vCPUs (AMD EPYC).", "Our DFT code, r²SCAN+rVV10 single point, 90 runs: from 10 s (12 atoms, 96 k-points) to 32 s (24 atoms, 48 k-points) on 16 vCPUs (AMD EPYC), summing to 27 min.", "Our DFT code, r²SCAN DFPT permittivity and Born charges with their ground state (12 atoms, 48 k-points, further k-points of its own for the field's response): 46 s on 4 vCPUs (Intel Xeon 6975P-C).", "phonopy, phonon spectrum and thermal properties from given force constants (12 atoms): 2 s on 4 vCPUs (AMD EPYC).", "phonopy, phonon spectrum and thermal properties from given force constants (12 atoms): 10 s on 1 vCPU (Intel Xeon).", "phonopy, phonon density of states from given force constants (12 atoms): 2 s on 1 vCPU (Intel Xeon).", "phonopy, phonon dispersion from given force constants (12 atoms): 1 s on 1 vCPU (Intel Xeon).", "Together these used 7.4 vCPU-hours."]}}